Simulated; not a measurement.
{"formula": "Ca3Ga2Sn2SiO12", "space_group": "I4_1/acd", "property": "lattice thermal conductivity", "of": {"temperature_K": 600}, "method": {"name": "the phonons' Boltzmann equation with three-phonon, four-phonon and isotope scattering, and wave-like tunnelling between branches, on forces from r²SCAN", "program": "The DFT code, phono3py 4.13 and FourPhonon 1.3, with our own scripts for the force constants", "known_error": "In our test of r²SCAN near 300 K on 44 crystals that are bonded in three dimensions, it lay typically 13% above single crystals' measured values and 50% above polycrystals', and one in ten was off by a factor of 2."}, "notes": ["The crystal is taken as perfectly ordered, and any mixing of its elements on one kind of site, as in a solid solution, would usually lower the conductivity, and greatly if their masses differ widely.", "The conductivity is a mean over directions, for the perfect lattice as it is at 0 K, whether or not that survives to this temperature.", "The force constants were fitted to the forces in 18 randomly displaced supercells, with Born charges found by perturbation theory with r²SCAN.", "The strongest bonds set the cubic forces' share, which says little of a loosely held atom.", "The carriers' medians are weighted by the heat that each mode carries, and that of the free path needn't be the product of the other two. These medians follow whichever modes still carry the heat, so more scattering can raise them.", "Branches are counted from the lowest at each wavevector.", "The phonons' mesh has 90 wavevectors, and a listed mode's share of the heat is that of all its equivalent wavevectors together. The modes nearest Γ also stand for the longer waves that the mesh misses, so their shares, and those of the lowest frequencies, depend on the mesh.", "Tunnelling between branches is in the conductivity, and is left out of the shares of the heat and of the medians.", "An element's sites are numbered in the order in which the structure lists them.", "Wavevectors q are in the reciprocal axes of the conventional cell.", "The values leave out spin–orbit coupling.", "The remaining notes are on the crystal's structure and ground state.", "The gap in r²SCAN is typically 20 to 30% too narrow, by our tests."], "values": {"conductivity_W_per_m_K": 3.3, "conductivity_by_axis_W_per_m_K": {"a": 3.0, "b": 3.0, "c": 3.8}, "isotopically_pure_conductivity_W_per_m_K": 3.3, "conductivity_in_100_nm_grains_W_per_m_K": 2.6, "conductivity_by_axis_within_one_100_nm_grain_W_per_m_K": {"a": 2.5, "b": 2.5, "c": 3.0}, "frequency_below_which_heat_is_carried_in_100_nm_grains_cm-1": {"50%": 71, "90%": 233}, "percent_of_heat_by_the_lowest_three_branches_in_100_nm_grains": 58, "lattice_thermal_diffusivity_mm2_per_s": 1.1, "isochoric_heat_capacity_MJ_per_m3_K": 3.12, "heat_carriers": {"median_free_path_nm": 25, "median_speed_km_per_s": 3.5, "median_lifetime_ps": 5.9, "percent_of_heat_capacity_that_carries_half_the_heat": 0.37}, "frequency_below_which_heat_is_carried_cm-1": {"50%": 63, "90%": 181}, "percent_of_heat_by_frequency_cm-1": {"0 to 50": 33, "50 to 100": 44, "100 to 150": 11, "150 to 200": 3, "200 to 250": 2, "250 to 300": 1, "300 to 350": 1, "over 350": 4}, "percent_of_heat_by_branch": {"1": 25, "2": 24, "3": 18, "4": 5, "5": 4, "6": 1, "7 to 240": 23}, "modes_that_carry_the_most_heat": [{"branch": 3, "at": "q = (1/3, 0, 1/5)", "equivalent_wavevectors": 8, "frequency_cm-1": 71, "speed_km_per_s": 6.5, "lifetime_ps": 5.4, "percent_of_heat": 6.1}, {"branch": 2, "at": "q = (1/3, 0, 0)", "equivalent_wavevectors": 4, "frequency_cm-1": 33, "speed_km_per_s": 3.6, "lifetime_ps": 25, "percent_of_heat": 5.4}, {"branch": 1, "at": "q = (1/3, 0, 1/5)", "equivalent_wavevectors": 8, "frequency_cm-1": 38, "speed_km_per_s": 3.5, "lifetime_ps": 16, "percent_of_heat": 5.2}, {"branch": 2, "at": "q = (1/3, 0, 1/5)", "equivalent_wavevectors": 8, "frequency_cm-1": 41, "speed_km_per_s": 3.9, "lifetime_ps": 12, "percent_of_heat": 4.7}, {"branch": 3, "at": "q = (1/3, 0, 0)", "equivalent_wavevectors": 4, "frequency_cm-1": 62, "speed_km_per_s": 6.7, "lifetime_ps": 6.0, "percent_of_heat": 4.6}, {"branch": 1, "at": "q = (1/3, 0, 0)", "equivalent_wavevectors": 4, "frequency_cm-1": 32, "speed_km_per_s": 3.5, "lifetime_ps": 20, "percent_of_heat": 4.2}, {"branch": 3, "at": "q = (0, 0, 1/5)", "equivalent_wavevectors": 2, "frequency_cm-1": 39, "speed_km_per_s": 7.1, "lifetime_ps": 18, "percent_of_heat": 3.7}, {"branch": 1, "at": "q = (0, 0, 1/5)", "equivalent_wavevectors": 2, "frequency_cm-1": 20, "speed_km_per_s": 3.7, "lifetime_ps": 52, "percent_of_heat": 3.0}], "heat_capacity_weighted_anharmonic_linewidth_percent_of_frequency": 2.8, "cubic_forces_at_classical_thermal_displacements_percent_of_harmonic": 20, "four_phonon_percent_of_heat_carrying_phonons_scattering": 9, "tunnelling_percent_of_conductivity": 28}, "structure": {"origin_choice": 2, "cell": {"a": 12.539, "c": 12.344}, "sites": [["Ca", "8b", 0, 0.25, 0.125], ["Ca", "16e", 0.1243, 0, 0.25], ["Ga", "16e", 0.374, 0, 0.25], ["Sn", "16c", 0, 0, 0], ["Si", "8a", 0, 0.25, 0.375], ["O", "32g", 0.0293, 0.0565, 0.6518], ["O", "32g", 0.0459, 0.1575, 0.9569], ["O", "32g", 0.1513, 0.0268, 0.4484]], "relaxed_in": "r²SCAN", "starting_structure": "a calculated one from the Materials Project"}, "ground_state": {"method": "r²SCAN", "program": "dft", "energy_above_hull_meV_per_atom": 0, "magnetic_order": "none"}, "notes_on_the_results": {"notes": ["The conductivity would be 8% higher without four-phonon scattering, and 2% higher in the relaxation-time approximation.", "Our own correction for the longest sound waves, which phono3py's mesh samples poorly, gives 13% of the conductivity.", "The grains' walls are taken to scatter every phonon. The conductivity in grains includes 0.92 W/(m K) of tunnelling, which was calculated again with the walls' scattering added to the modes' widths. The values by axis within one grain include tunnelling.", "Tunnelling isn't calculated again for the mean values without four-phonon scattering and with one isotope of each element, but is held at 0.92 W/(m K).", "By the fitted force constants, the lowest optical mode at Γ is 92 cm⁻¹, with 47% of its kinetic energy on Sn, 18% on Ca (17% on Ca2), 17% on Ga and 15% on O; and the lowest mode of the waves that double the cell, at q = (1/2, 1/2, 0), is 66 cm⁻¹, moving the atoms mostly along c, with 37% of its kinetic energy on Sn, 24% on O, 20% on Ga and 15% on Ca (11% on Ca2). A mode can be low because its atoms are heavy, so these shares needn't show which atom is held most loosely.", "A separate calculation of its harmonic spectrum, by frozen waves, found no imaginary mode at its own wavevectors."]}, "run_times": {"this_property": ["Drawing of randomly displaced supercells: 11 s on 4 vCPUs (Intel Xeon).", "r²SCAN single point, 22 runs: from 20 s (320 atoms, 1 k-point) to 2.8 min (320 atoms, 2 k-points) on 16 vCPUs, summing to 27 min.", "r²SCAN DFPT permittivity and Born charges with their ground state (80 atoms, 16 k-points, further k-points of its own for the field's response): 2.0 min on 16 vCPUs (Intel Xeon).", "phono3py and FourPhonon, phonon Boltzmann transport with three-phonon scattering and randomly sampled four-phonon processes, after a fit of force constants to given forces (80 atoms, 90 three-phonon q-points): 15 min on 32 vCPUs (Intel Xeon).", "Together these used 16 vCPU-hours."]}}